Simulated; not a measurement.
{"formula": "FeTiF6", "space_group": "P-1", "property": "magnetic ordering temperature, exchange couplings and magnons", "method": {"name": "r²SCAN+U (U = 2.5 eV on Fe and 1.4 eV on Ti) fit to collinear orders' energies, with a classical Monte Carlo", "program": "The DFT code and UppASD 6.0.2", "known_error": "On oxides and fluorides with a U it was mostly too low, and came within a quarter of the measured ordering temperature for 7 of 9 in our first test but only 1 of 11 in a second, where it gave 0.1 to 2 times the measured one, and it was far too high for a ferromagnetic iodide."}, "notes": ["These values belong to the calculated collinear order, which may well not be the real one, and another order would have others.", "The couplings are from the energies of collinear orders, with the relaxed crystal held. 17 runs were made, in cells of up to 32 atoms. The k-meshes have 24 to 60 points.", "The model leaves out anisotropy, which can hold a collinear order against a small gain.", "The Curie–Weiss temperature is much rougher than an ordering temperature, and can have the wrong sign where couplings compete.", "A coupling's neighbours are the number of such pairs that an atom of its first site has, on average.", "With the same couplings, quantum spins S would have mean-field and Curie–Weiss temperatures (S + 1)/S times as large as these classical ones.", "With a U the couplings and magnons may still be too strong. Classical spins order too low, which can hide that in the temperature.", "The remaining notes are on the crystal's structure and ground state.", "In our tests on five chlorides and bromides, the gap in r²SCAN with a U was up to 1.5 eV too narrow. We have tested no fluoride, whose gap may be several eV too narrow.", "r²SCAN+U can choose the wrong magnetic order, or give one to a crystal that really has none.", "With a U, an order of the d orbitals can distort a crystal far more than it really does."], "caution": "Some of these results are doubtful; see the notes after them.", "structure": {"cell": {"a": 5.184, "b": 5.19, "c": 5.481, "alpha": 90.61, "beta": 118.04, "gamma": 119.42}, "sites": [["Fe", "1a", 0, 0, 0], ["Ti", "1g", 0, 0.5, 0.5], ["F", "2i", 0.1026, 0.8451, 0.7399], ["F", "2i", 0.1082, 0.7375, 0.267], ["F", "2i", 0.471, 0.6285, 0.7366]], "relaxed_in": "r²SCAN+U (U = 2.5 eV on Fe and 1.4 eV on Ti)", "starting_structure": "a calculated one from the Open Quantum Materials Database"}, "values": {"neel_temperature_K": null, "mean_field_temperature_K": null, "curie_weiss_temperature_K": -6.6, "model_keeps_the_order": false, "magnon_bandwidth_meV": null, "mean_spins_with_what_they_induce_μB": {"Fe": 4.0}, "chief_couplings": [{"pair": "Fe–Fe", "distance_Å": 5.19, "neighbours": 2, "spins": "opposed", "J_meV": -0.08}, {"pair": "Fe–Fe", "distance_Å": 5.19, "neighbours": 2, "spins": "parallel", "J_meV": -0.05}, {"pair": "Fe–Fe", "distance_Å": 5.23, "neighbours": 2, "spins": "opposed", "J_meV": -0.04}, {"pair": "Fe–Fe", "distance_Å": 5.49, "neighbours": 2, "spins": "parallel", "J_meV": -0.05}, {"pair": "Fe–Fe", "distance_Å": 5.49, "neighbours": 2, "spins": "opposed", "J_meV": -0.04}, {"pair": "Fe–Fe", "distance_Å": 5.49, "neighbours": 2, "spins": "parallel", "J_meV": -0.02}, {"pair": "Fe–Fe", "distance_Å": 7.51, "neighbours": 2, "spins": "opposed", "J_meV": -0.58}]}, "ground_state": {"method": "r²SCAN+U", "program": "dft", "energy_above_hull_meV_per_atom": 0, "magnetic_order": "antiferromagnetic"}, "notes_on_the_results": {"notes": ["They are fitted to E = −Σ J e·e over pairs of unit vectors, so a positive J favours parallel spins. There are 7 couplings, out to 7.5 Å, which take in those of longer bonds. The fit misses the energies by 0.00 meV per spin, where those energies span 1.5 meV per spin.", "All of one atom's couplings add up to: Fe +1.26 meV. In such a sum each counts as positive where it favours this order. In the model, parallel spins lie 1.5 meV per spin above this order, with the structure held.", "Cooled in UppASD, the model ends in a spiral or canted state, 0.02 meV per spin below this order. That gain is 2.7% of the cooled state's energy. In that state the Fe–Fe pairs at 5.19 Å that are parallel in this order have a mean cosine of +0.12, and the Fe–Fe pairs at 5.49 Å that are parallel in this order have a mean cosine of −0.15.", "In a classical Monte Carlo (UppASD) the cooled state orders at 1.9 K, against 5.0 K in mean field. Since that state isn't the collinear order that was calculated, neither of its temperatures is given as a value.", "The remaining notes are on the crystal's structure and ground state.", "The crystal's relaxation began in space group R-3 with 8 atoms in the primitive cell, and didn't keep that symmetry."]}, "run_times": {"this_property": ["r²SCAN+U single point, 17 runs (spin-polarised): from 7 s (16 atoms, 60 k-points) to 52 s (32 atoms, 36 k-points) on 16 vCPUs, summing to 9.2 min.", "UppASD, classical Heisenberg Monte Carlo temperature scan with the model's ground state (2 spins and 14 couplings per cell, supercells of some thousands of spins): 34 s on 16 vCPUs (AMD EPYC).", "Together these used 2.6 vCPU-hours."]}}